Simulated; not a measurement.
{"formula": "CuGaO2", "space_group": "R-3m", "property": "phonon spectrum", "method": {"name": "harmonic phonons by finite displacements in r²SCAN", "program": "The DFT code for the forces and phonopy 4.13 for the interpolation, with our own scripts for the force constants and sums", "known_error": "In our tests of r²SCAN on insulators without moments, the highest optical frequency at Γ, without any longitudinal shift, was typically 1.3% from the measured one (91 crystals) and the entropy at 298 K 1.2% (62), with nine in ten within about 6 and 4%, but one soft polar mode was 30% too low."}, "notes": ["The force constants are from frozen waves at 8 distinct wavevectors, on a superlattice that is at least 11 Å across.", "The LO–TO splitting is from Born charges and ε∞ found by perturbation theory with r²SCAN.", "The optical frequencies at Γ are without the shift of the longitudinal modes.", "The sums over the modes are given whether or not the crystal survives to each temperature, and leave out anharmonicity and thermal expansion.", "An instability between the calculated wavevectors could be missed, as could a weak one to a uniform strain.", "The Debye temperature is that of a Debye spectrum with the same mean frequency, and can lie far from the usual one, which rests on the sound waves.", "The dispersion's lines are in the reciprocal axes of the conventional cell, and run from Γ up to the wave that doubles the primitive cell. A point with * is interpolated, which is least sure for the lowest branches, and can make a real mode imaginary. At ζ = 0 the longitudinal modes have their shift for that direction.", "Wavevectors q are in the reciprocal axes of the conventional cell.", "The remaining notes are on the crystal's structure and ground state.", "r²SCAN puts Cu's and Ag's filled d levels too high, so such a compound's gap is typically 0.8 to 1.5 eV too narrow, and can close."], "structure": {"cell": {"a": 2.966, "c": 17.148}, "sites": [["Cu", "3a", 0, 0, 0], ["Ga", "3b", 0, 0, 0.5], ["O", "6c", 0, 0, 0.1079]], "relaxed_in": "r²SCAN", "starting_structure": "a calculated one from the Materials Project"}, "values": {"has_imaginary_modes": false, "highest_frequency_cm-1": 767, "optical_frequencies_at_gamma_cm-1": [133, 133, 349, 371, 371, 388, 388, 622, 726], "highest_longitudinal_frequency_at_gamma_cm-1": 755, "frequencies_at_zone_boundary_cm-1": {"q = (0, 0, 3/2)": [53, 53, 105, 105, 232, 257, 368, 368, 392, 392, 717, 767], "q = (0, 1/2, 1)": [79, 108, 156, 191, 226, 349, 371, 470, 503, 506, 624, 691], "q = (1/2, 0, 1/2)": [93, 101, 161, 188, 227, 355, 379, 455, 486, 530, 655, 657]}, "dispersion_cm-1": {"(ζ, 0, 0)": {"ζ = 0": [0, 0, 0, 133, 133, 349, 371, 371, 388, 534, 622, 726], "ζ = 3/8*": [95, 99, 129, 180, 249, 328, 368, 453, 479, 538, 644, 672], "ζ = 3/4": [95, 98, 145, 165, 240, 281, 370, 429, 442, 513, 621, 725], "ζ = 9/8*": [78, 89, 120, 140, 174, 297, 355, 411, 413, 454, 663, 748], "ζ = 3/2": [79, 108, 156, 191, 226, 349, 371, 470, 503, 506, 624, 691]}, "(ζ, ζ, 0)": {"ζ = 0": [0, 0, 0, 133, 133, 349, 371, 371, 388, 534, 622, 726], "ζ = 1/6*": [95, 99, 100, 180, 263, 282, 400, 408, 465, 548, 632, 687], "ζ = 1/4": [97, 97, 139, 216, 262, 314, 433, 439, 477, 541, 649, 659], "ζ = 1/3*": [89, 99, 157, 211, 296, 308, 449, 453, 473, 538, 637, 668], "ζ = 1/2": [79, 108, 156, 191, 226, 349, 371, 470, 503, 506, 624, 691]}, "(0, 0, ζ)": {"ζ = 0": [0, 0, 0, 133, 133, 355, 371, 371, 388, 388, 726, 755], "ζ = 3/8*": [17, 17, 65, 130, 130, 348, 370, 370, 388, 388, 724, 758], "ζ = 3/4*": [33, 33, 121, 121, 129, 326, 370, 370, 390, 390, 720, 762], "ζ = 9/8*": [47, 47, 110, 110, 188, 292, 369, 369, 392, 392, 718, 766], "ζ = 3/2": [53, 53, 105, 105, 232, 257, 368, 368, 392, 392, 717, 767]}}, "density_of_states": {"bin_width_cm-1": 40, "percent_of_modes": [0, 1, 17, 7, 6, 7, 4, 4, 5, 7, 6, 10, 4, 6, 0, 7, 4, 5, 2, 0]}, "mean_frequency_cm-1": 350, "mean_frequency_by_element_cm-1": {"Cu": 166, "Ga": 239, "O": 498}, "debye_temperature_of_the_mean_frequency_K": 672, "widest_gap_cm-1": 60, "branch_groups": [{"branches": 10, "range_cm-1": [0, 548], "kinetic_energy_percent": {"O": 41, "Ga": 30, "Cu": 29}}, {"branches": 2, "range_cm-1": [608, 767], "kinetic_energy_percent": {"O": 93}}], "zero_point_energy_meV_per_atom": 65.2, "vibrational_free_energy_meV_per_atom": {"50 K": 65, "100 K": 63, "200 K": 53, "298 K": 36, "600 K": -53, "1000 K": -227}, "vibrational_entropy_J_per_K_mol_atoms": {"50 K": 1.5, "100 K": 5.5, "200 K": 13.5, "298 K": 20.4, "600 K": 35.4, "1000 K": 47.6}, "isochoric_heat_capacity_J_per_K_mol_atoms": {"50 K": 3.5, "100 K": 8.2, "200 K": 15.2, "298 K": 19.2, "600 K": 23.2, "1000 K": 24.3}, "isochoric_specific_heat_at_298_K_J_per_g_K": 0.464, "mean_on_site_force_constant_N_per_m": {"Cu": 169, "Ga": 283, "O": 253}, "rms_displacement_along_one_axis_at_298_K_Å": {"Cu": 0.098, "Ga": 0.063, "O": 0.068}, "rms_displacement_along_one_axis_at_0_K_Å": {"Cu": 0.047, "Ga": 0.036, "O": 0.05}, "rms_displacement_by_axis_at_298_K_Å": {"Cu": {"c": 0.059, "perpendicular to c": 0.112}, "Ga": {"c": 0.071, "perpendicular to c": 0.059}, "O": {"c": 0.063, "perpendicular to c": 0.071}}}, "measured": ["The measured highest Raman-active phonon that isn't an LO mode is 729 cm⁻¹, by Raman scattering (quoted by Salke et al., Vibrational Spectroscopy, 2015).", "A measured frequency includes anharmonicity, which a harmonic one leaves out, and a mode that the measurement doesn't see can lie higher.", "Measured: standard entropy 20.8 J/(K·mol of atoms) (298 K).", "Measured: standard entropy 83.3 J/(mol K) (298 K)."], "ground_state": {"method": "r²SCAN", "program": "dft", "energy_above_hull_meV_per_atom": 0, "magnetic_order": "none"}, "notes_on_the_results": {"notes": ["The zone's boundary is listed only where a wave doubles the cell. The softest mode there has 72% of its kinetic energy on Ga and 28% on O, and moves the atoms mostly perpendicular to c."]}, "run_times": {"this_property": ["r²SCAN single point, 19 runs: from 7 s (4 atoms, 800 k-points) to 48 s (8 atoms, 400 k-points) on 4 vCPUs, summing to 8.3 min.", "r²SCAN single point, 15 runs (16 atoms, 200 k-points): 15 to 24 s each on 16 vCPUs (AMD EPYC), summing to 4.5 min.", "r²SCAN DFPT permittivity and Born charges with their ground state (4 atoms, 432 k-points, 576-point k-mesh for the field's response in a reduced basis): 61 s on 4 vCPUs (AMD EPYC).", "phonopy, phonon spectrum and thermal properties from given force constants (4 atoms): 2 s on 4 vCPUs (AMD EPYC).", "phonopy, phonon density of states from given force constants (4 atoms): 2 s on 4 vCPUs (AMD EPYC).", "phonopy, phonon dispersion from given force constants (4 atoms): 2 s on 4 vCPUs (AMD EPYC).", "Together these used 1.8 vCPU-hours."]}}